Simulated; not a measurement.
{"formula": "ScNiPt6", "space_group": "P4/mmm", "property": "plasma frequency and Fermi velocity", "method": {"name": "r²SCAN", "program": "The DFT code and BoltzTraP2 26.3.1", "known_error": "In our tests on 28 metals, its plasma frequencies missed the measured ones by 13% in the median and were mostly too high, most of all in the magnets Fe and FeSn, at 1.7 and 2.6 times the measured."}, "notes": ["BoltzTraP2 interpolated the bands from 14438 irreducible k-points. The sums over the Fermi surface are at 300 K, without spin–orbit coupling. The plasma frequency is Drude's, unscreened. All electrons are taken to have one mean free path λ, which isn't calculated. Correlations that make electrons heavier are left out.", "These are the figures of the magnetic order that is given, and can change much with that order.", "The remaining notes are on the crystal's structure and ground state.", "r²SCAN can give a metal moments that are too large, or that the real one lacks, and can choose the wrong order."], "structure": {"cell": {"a": 3.913, "c": 7.879}, "sites": [["Sc", "1a", 0, 0, 0], ["Ni", "1b", 0, 0, 0.5], ["Pt", "1c", 0.5, 0.5, 0], ["Pt", "1d", 0.5, 0.5, 0.5], ["Pt", "4i", 0, 0.5, 0.2562]], "relaxed_in": "r²SCAN", "starting_structure": "a calculated one from the Alexandria database"}, "values": {"plasma_frequency_eV": 4.07, "rms_fermi_velocity_1e5_m_per_s": 3.15, "resistivity_times_mean_free_path_1e-16_ohm_m2": 10.6, "lowest_plasma_frequency_eV": 3.84, "highest_plasma_frequency_eV": 4.17, "resistivity_times_mean_free_path_along_best_axis_1e-16_ohm_m2": 10.1, "resistivity_times_mean_free_path_along_worst_axis_1e-16_ohm_m2": 11.6}, "ground_state": {"method": "r²SCAN", "program": "dft", "energy_above_hull_meV_per_atom": 21, "magnetic_order": "antiferromagnetic"}, "notes_on_the_results": {"notes": ["The plasma frequency is 4.17 eV in the ab plane and 3.84 along c, with a root mean square of 4.07. On their own k-mesh, these sums have 0.96 states per eV and atom at the Fermi level.", "The resistivity times λ is 10.1 × 10⁻¹⁶ Ω m² in the ab plane and 11.6 along c, with a harmonic mean of 10.6."]}, "run_times": {"this_property": ["r²SCAN single point with band energies, 82 runs (16 atoms, 400 k-points, spin-polarised): from 45 s (bands at 63 k-points) to 1.9 min (bands at 353 k-points) on 16 vCPUs (AMD EPYC), summing to 2.0 h.", "BoltzTraP2, band interpolation and Boltzmann transport, 5 runs (16 atoms, 22 bands): from 6 s (152 irreducible k-points) to 57 s (2,608 irreducible k-points) on 4 vCPUs (AMD EPYC), summing to 92 s.", "BoltzTraP2, band interpolation and Boltzmann transport, 2 runs (16 atoms, 22 bands): 3.1 min (7,061 irreducible k-points) and 17 min (14,438 irreducible k-points) on 32 vCPUs (AMD EPYC).", "Together these used 43 vCPU-hours."]}}